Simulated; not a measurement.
{"formula": "Pd3Ag2Au3", "space_group": "Immm", "property": "electric field gradients and quadrupole couplings", "method": {"name": "r²SCAN", "program": "our DFT code", "known_error": "These runs use's own PAW data, which differ from the ground state's."}, "notes": ["The gradients are for atoms at rest. Vzz is the tensor's principal value of largest size. A coupling is the size of eQVzz/h, for the isotope's tabulated quadrupole moment Q (Stone, IAEA, INDC(NDS)-0833, 2021). A site's number counts its element's sites in the structure's order.", "Spin–orbit coupling is left out, which can move the gradients at and beside Au. In our tests it moved some heavy elements' by next to nothing, and Bi's in Bi₂Se₃ by over half."], "caution": "Some of these results are doubtful; see the notes after them.", "values": {"sites": {"Pd1": {"Vzz_1e21_V_per_m2": 0.9, "asymmetry": 0.53, "isotope": "105Pd", "quadrupole_coupling_size_MHz": 14.4, "highest_NQR_line_MHz": 4.12}, "Pd2": {"Vzz_1e21_V_per_m2": 0.71, "asymmetry": 0.87, "isotope": "105Pd", "quadrupole_coupling_size_MHz": 11.3, "highest_NQR_line_MHz": 3.05}, "Ag": {"Vzz_1e21_V_per_m2": -2.35, "asymmetry": 0.07}, "Au1": {"Vzz_1e21_V_per_m2": 1.17, "asymmetry": 0.58, "Vzz_axis": "along b", "isotope": "197Au", "quadrupole_coupling_size_MHz": 15.5, "highest_NQR_line_MHz": 8.16}, "Au2": {"Vzz_1e21_V_per_m2": 4.06, "asymmetry": 0.09, "Vzz_axis": "along c", "isotope": "197Au", "quadrupole_coupling_size_MHz": 53.7, "highest_NQR_line_MHz": 26.9}}}, "structure": {"cell": {"a": 3.954, "b": 4.076, "c": 16.272}, "sites": [["Pd", "2a", 0, 0, 0], ["Pd", "4j", 0.5, 0, 0.3759], ["Ag", "4i", 0, 0, 0.2505], ["Au", "2c", 0.5, 0.5, 0], ["Au", "4j", 0.5, 0, 0.1244]], "relaxed_in": "r²SCAN", "starting_structure": "a calculated one from the Open Quantum Materials Database"}, "ground_state": {"method": "r²SCAN", "program": "our DFT code", "energy_above_hull_meV_per_atom": 0, "magnetic_order": "none"}, "notes_on_the_results": {"notes": ["By Löwdin's projections in our DFT code, Au1's d orbitals hold 9.74 electrons, and dxy + dx²−y² − (dxz + dyz)/2 − dz² is 0.00, with z along the axis of Vzz; Au2's d orbitals hold 9.77 electrons, and dxy + dx²−y² − (dxz + dyz)/2 − dz² is +0.01, with z along the axis of Vzz. These counts move charge from anions to cations, so they compare only between sites with like neighbours, and to about 0.03 electron. A positive imbalance makes Vzz more positive, but uneven p orbitals, which aren't counted, often outweigh it.", "The gradient at Pd1 and Pd2 is what is left of large parts that cancel. In our repeats of gradients over 0.3 × 10²¹ V/m² that passed our other checks, our DFT code's and VASP's sizes differed by over a quarter at 3 of 36 sites of Pd.", "The gradient at Au1 and Au2 is less sure than the known error says. Those of linear gold(I) were 11 to 38% too small, and those of square-planar gold(III) up to 1.9 mm/s off, most of all where the measured one is near zero.", "At Pd1, Pd2 and Ag, a coarser mesh of k-points may change the gradient by up to a quarter, or by 0.04 × 10²¹ V/m² where it is small.", "Where the asymmetry is near 1, Vzz's sign and axis say little."]}, "run_times": {"this_property": ["Our DFT code, r²SCAN single point with electric field gradients (8 atoms, 3,087 k-points): 1.9 min on 4 vCPUs (Intel Xeon).", "Our DFT code, r²SCAN single point with electric field gradients on a coarser k-mesh as a check (8 atoms, 1,600 k-points): 2.0 min on 4 vCPUs (Intel Xeon).", "Our DFT code, r²SCAN single point (8 atoms, 675 k-points): 37 s on 4 vCPUs (AMD EPYC).", "Together these used 18 vCPU-minutes."]}}